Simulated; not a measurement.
{"formula": "TaPt6Cu5", "space_group": "Cmmm", "property": "relaxed structure and formation energy", "method": {"name": "r²SCAN", "program": "our DFT code", "known_error": "On alloys and other crystals with few anions or none in our tests, it missed measured formation enthalpies by 0.05 eV per atom and volumes by 1.5% on average. Its competing phases and elements may have used any of our builds. Put on one zero, their energies agreed within 0.13 meV per atom in nine of ten, but about one magnetic run in fifty ended in another state."}, "notes": ["A learned potential took the relaxation's first steps, and DFT finished it. No distortion of lower symmetry was looked for, except any that an order of spins or orbitals brings, so the crystal may be unstable against one.", "The values with spin–orbit coupling rest on a further run, with no atom moved. All the others leave it out. In our tests on six compounds, our DFT code and VASP differed by 0.01 eV per atom on average in the coupling's effect on the formation energy.", "The hull is built from a list of measured and predicted phases of these elements, in the same method. Most of those were relaxed by a learned potential and then loosely by DFT, which in a few left the potential's cell as it was.", "In our tests the cohesive energies of 22 transition metals missed by 0.4 eV per atom on average, and a compound carries its elements' errors in proportion.", "The states at the Fermi level are averaged over about 0.1 eV.", "A label such as Pt1 counts that element's sites, in the structure's order.", "The formation energy is relative to bcc Ta, fcc Pt and fcc Cu.", "Our list of phases has no other structure of this formula, so none was compared."], "structure": {"cell": {"a": 3.938, "b": 11.759, "c": 7.227}, "sites": [["Ta", "2a", 0, 0, 0], ["Pt", "4l", 0, 0.5, 0.2471], ["Pt", "8n", 0, 0.1672, 0.2532], ["Cu", "2d", 0, 0, 0.5], ["Cu", "4i", 0, 0.3296, 0], ["Cu", "4j", 0, 0.3367, 0.5]], "relaxed_in": "r²SCAN", "before_relaxation": {"source": "a calculated one from the Alexandria database", "space_group": "Cmmm", "cell": {"a": 3.965, "b": 11.87, "c": 7.326}, "sites": [["Ta", "2a", 0, 0, 0], ["Pt", "4l", 0, 0.5, 0.2461], ["Pt", "8n", 0, 0.1672, 0.253], ["Cu", "2d", 0, 0, 0.5], ["Cu", "4i", 0, 0.33, 0], ["Cu", "4j", 0, 0.3371, 0.5]]}}, "values": {"formation_energy_eV_per_atom": -0.381, "energy_above_hull_meV_per_atom": 0, "cohesive_energy_eV_per_atom": 5.51, "band_gap_eV": 0.0, "states_at_fermi_level_per_eV_per_atom": 0.33, "unenhanced_sommerfeld_coefficient_mJ_per_K2_per_mol_of_atoms": 0.78, "density_g_per_cm3": 16.56, "volume_Å3_per_atom": 13.95, "magnetic_order": "none", "formation_energy_with_spin_orbit_eV_per_atom": -0.365, "band_gap_with_spin_orbit_eV": 0.0, "states_at_fermi_level_with_spin_orbit_per_eV_per_atom": 0.33, "dimensions_of_bonding": 3, "is_polar": false, "nearest_neighbours_Å": {"Pt–Cu": 2.65, "Ta–Pt": 2.66}, "neighbours": {"Ta": "8 Pt (4 at 2.66 and 4 at 2.69 Å) and 4 Cu at 2.81 Å [cuboctahedron]", "Pt1": "6 Cu (2 at 2.65, 2 at 2.68 and 2 at 2.69 Å), 2 Ta at 2.66 Å and 4 Pt at 2.78 Å [cuboctahedron]", "Pt2": "7 Cu at 2.65 to 2.69 Å, 1 Ta at 2.69 Å and 4 Pt (2 at 2.77 and 2 at 2.78 Å) [cuboctahedron]", "Cu1": "8 Pt (4 at 2.65 and 4 at 2.69 Å) and 4 Cu at 2.75 Å [cuboctahedron]", "Cu2": "8 Pt (2 at 2.65, 2 at 2.68 and 4 at 2.69 Å), 2 Cu at 2.72 Å and 2 Ta at 2.81 Å [cuboctahedron]", "Cu3": "8 Pt (2 at 2.65, 4 at 2.66 and 2 at 2.67 Å) and 4 Cu (2 at 2.75 and 2 at 2.83 Å) [cuboctahedron]"}, "shortest_distances_of_other_pairs_Å": {"Ta–Ta": 3.94}, "lowest_mixture_of_other_formulas": [{"formula": "PtCu3", "space_group": "Pm-3m", "share_of_atoms": 0.5, "formation_energy_eV_per_atom": -0.158, "structure_is_from": "the Materials Project"}, {"formula": "TaPt6Cu", "space_group": "P4/mmm", "share_of_atoms": 0.333, "formation_energy_eV_per_atom": -0.507, "structure_is_by_analogy": true}, {"formula": "TaPt3", "space_group": "P2_1/m", "share_of_atoms": 0.167, "formation_energy_eV_per_atom": -0.769, "structure_is_from": "the Materials Project"}], "energy_above_that_mixture_meV_per_atom": -5}, "notes_on_the_results": {"notes": ["The relaxed crystal is itself among the listed phases, one from Alexandria.", "No lower state came from starting with parallel spins."]}, "run_times": {"relaxation_and_ground_state": ["The learned potential PET-MAD, first guess at the structure, which DFT may not use (12 atoms): 13 s on 4 vCPUs (AMD EPYC).", "Our DFT code, r²SCAN single point, 5 runs (12 atoms): from 13 s (225 k-points, light settings) to 27 s (540 k-points) on 4 vCPUs (AMD EPYC), summing to 91 s.", "Our DFT code, r²SCAN relaxation, 2 runs (12 atoms): 14 s (540 k-points, 4 steps) and 17 s (240 k-points, 7 steps) on 16 vCPUs (AMD EPYC).", "Our DFT code, r²SCAN single point with band energies (12 atoms, 300 k-points, bands at 244 k-points): 16 s on 16 vCPUs (AMD EPYC).", "Our DFT code, r²SCAN single point with density of states (12 atoms, 108 k-points, 864-point k-mesh for the density of states): 13 s on 16 vCPUs (AMD EPYC).", "Our DFT code, r²SCAN+SOC single point with density of states (12 atoms, 108 k-points, 864-point k-mesh for the density of states): 37 s on 16 vCPUs (AMD EPYC).", "Together these used 33 vCPU-minutes."]}}